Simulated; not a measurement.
{"formula": "NaTbS2", "space_group": "R-3m", "property": "relaxed structure and formation energy", "method": {"name": "r²SCAN", "program": "our DFT code", "known_error": "On compounds of trivalent lanthanides with 4f in the core in our tests, it missed measured volumes by 1.5% and five formation enthalpies by 0.1 eV per atom on average. Its competing phases and elements may have used one too. Put on one zero, their energies agreed within 0.13 meV per atom in nine of ten, but about one magnetic run in fifty ended in another state."}, "notes": ["A learned potential took the relaxation's first steps, and DFT finished it. No distortion of lower symmetry was looked for, except any that an order of spins or orbitals brings, so the crystal may be unstable against one.", "The hull is built from a list of measured and predicted phases of these elements, in the same method. Most of those were relaxed by a learned potential and then loosely by DFT, which in a few left the potential's cell as it was.", "Tb is calculated as trivalent, with its 4f electrons held in the core, so their moment and levels are left out. Its PAW file is pslibrary's, regenerated with an added f projector that was set by agreement with VASP.", "The gap in r²SCAN is usually too narrow, but the 4f levels that are left out, above all Pr's and Tb's, can really lie inside a wide gap, and make the real one narrower still."], "values": {"formation_energy_eV_per_atom": -2.138, "energy_above_hull_meV_per_atom": 0, "band_gap_eV": 2.63, "gap_is_direct": false, "least_direct_gap_eV": 3.41, "density_g_per_cm3": 4.47, "volume_Å3_per_atom": 22.83, "magnetic_order_without_4f_moments": "none", "dimensions_of_bonding": 3, "is_polar": false, "nearest_neighbours_Å": {"Tb–S": 2.76, "Na–S": 2.92}, "neighbours": {"Na": "6 S at 2.92 Å [NaS₆ octahedron, angles 86 to 94°]", "Tb": "6 S at 2.76 Å [TbS₆ octahedron]", "S": "3 Tb at 2.76 Å and 3 Na at 2.92 Å"}, "shortest_distances_of_other_pairs_Å": {"Na–Na": 3.99, "Tb–Tb": 3.99}, "lowest_mixture_of_other_formulas": [{"formula": "NaTb5S8", "space_group": "I-4", "share_of_atoms": 0.7, "formation_energy_eV_per_atom": -2.3, "structure_is_by_analogy": true}, {"formula": "Na2S", "space_group": "Fm-3m", "share_of_atoms": 0.3, "formation_energy_eV_per_atom": -1.274, "structure_is_from": "the Materials Project"}], "energy_above_that_mixture_meV_per_atom": -146}, "structure": {"cell": {"a": 3.99, "c": 19.867}, "sites": [["Na", "3a", 0, 0, 0], ["Tb", "3b", 0, 0, 0.5], ["S", "6c", 0, 0, 0.2431]], "relaxed_in": "r²SCAN", "before_relaxation": {"source": "a calculated one from the Materials Project", "space_group": "R-3m", "cell": {"a": 3.989, "c": 19.781}, "sites": [["Na", "3a", 0, 0, 0], ["Tb", "3b", 0, 0, 0.5], ["S", "6c", 0, 0, 0.2432]]}}, "notes_on_the_results": {"notes": ["The formation energy is relative to bcc Na, hcp Tb (with weak ferromagnetic 5d moments in r²SCAN; another order or stacking of that metal may lie slightly lower) and orthorhombic S₈.", "Learned potentials relaxed some other structures of this formula and put them higher, and DFT didn't calculate them, so one may still be lower. The nearest are in space groups P6_3/mmc and I4_1/amd, and are estimated to lie about 25 and 25 meV per atom higher.", "The relaxed crystal is itself among the listed phases, one from the Materials Project, and the Materials Project or the COD lists a sample in its space group.", "Formation energies here have false steps from one lanthanide to the next. The energy above the hull mostly cancels these steps. These calculations overstate the lanthanides' contraction. In our r²SCAN tests against measured cells, insulators' volumes were typically 2% too large with Pr or Nd and 1 to 2% too small with Dy to Tm, against 0.5% too large with Y, La or Lu.", "No moments survive from a start with parallel spins.", "The band gap is indirect, from Γ to the zone-boundary point k = (0, 0.5, 1). The least direct gap lies at the zone-boundary point k = (0, 0.5, 1). Here k is in the reciprocal axes of the conventional cell."]}, "run_times": {"relaxation_and_ground_state": ["The learned potential PET-OMat, first guess at the structure, which DFT may not use (4 atoms): 7 s on 4 vCPUs (AMD EPYC).", "Our DFT code, r²SCAN single point, 2 runs (4 atoms): 6 s (108 k-points, spin-polarised) and 6 s (500 k-points) on 4 vCPUs (AMD EPYC).", "Our DFT code, r²SCAN relaxation (4 atoms, 108 k-points, 5 steps): 6 s on 4 vCPUs (AMD EPYC).", "Our DFT code, r²SCAN single point with band energies, 2 runs (4 atoms, 108 k-points): 5 s (bands at 16 k-points) and 6 s (bands at 88 k-points) on 4 vCPUs (AMD EPYC).", "Together these used 2.4 vCPU-minutes."]}}